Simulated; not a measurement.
{"film": "amorphous In–Ga–Zn oxide (In:Ga:Zn = 3:1:1)", "defect": "an oxygen vacancy", "method": "Plane-wave PAW DFT in VASP 6.6.1, with the potentials In_d, Ga_d_GW, Zn, O and H, at 450 eV, in a periodic amorphous cell of about 72 metal atoms, made self-consistent at the one k-point (¼, ¼, ¼). Each run begins with a rough one in PBEsol, which in a charged cell gives a BRMIX warning, as it starts from neutral atoms. Every run is a single point at a structure that r²SCAN relaxed in our DFT code, in a cell that a learned potential had quenched. A defect's structure is a minimum from a search about one site. It needn't be the lowest there, nor its charge the stable one. The cell has one defect for about 100 O, and a uniform background cancels any charge. Its O are matched to the perfect film's by the least movement, which also names any vacant site, and a distance from the defect is from the nearest of that site and its H. The O K edge is the absorption of X-rays by one O's 1s electron, in the dipole approximation, as the mean of three polarisations. The cell is made self-consistent, without spin, with a whole 1s electron or half of one taken from that O and from the cell, in the meta-GGA r²SCAN or LAK. With that density held, the empty levels are found at four special k-points. A line's energy is its level, plus the cost in total energy of the whole hole in the same functional, plus one constant for each method, which puts crystalline ZnO's highest peak at 537.6 eV, the median of seven published spectra, which span 1.1 eV. Lines are Gaussians, 1 eV wide at half height, and there are no vibrations or excitations of a second electron. Everything is for 528 to 548 eV. The edge is where the cross-section first reaches 0.25 Mb, the mean energy is weighted by it, and a peak is a maximum that stands out by 3% of the highest. An initial-state shift is the depth of r²SCAN's 1s level with no hole, less the mean in the perfect cell. For that, the levels of the half of the atoms that lie furthest from the defect are aligned with the perfect cell's. The O is the hydroxyl's, or at a vacancy the one within 4 Å whose level the vacancy changes most, up or down. It's compared with the O at the same site of the perfect film. A film's spectrum would be the mean over all its O. In, Ga and Zn count as bonded to O within 2.65, 2.35 and 2.5 Å, and to H within 2.45, 2.2 and 2.25, and H to O within 1.3.", "film's_making": "The film is modelled by 8 cubic, periodic and stoichiometric cells of 168 atoms, with no surface and no hydrogen of their own. A learned potential cooled each from a melt, at 10 K/ps from 1,900 to 700 K, at no pressure. r²SCAN relaxed the cells to zero pressure, though a cube keeps a shear stress of about 1 GPa, and aged them: it put a vacancy (neutral, and +2) or a proton at each O, or a hydride beside each metal atom, relaxed, undid that and relaxed again, and kept any form that was over 0.04 eV lower with no O–O or metal–metal bond. A wider search can still find lower ones. A sputtered or ALD film isn't made so, and its structure may differ.", "known_errors": "At three sites in r²SCAN with a whole hole, a 3×3×3 mesh in place of the four k-points changed the cross-section by 1% on average, and moved the edge and peaks by at most 0.1 eV, though a faint peak can come or go. No larger cell was tried, and no second code has repeated a spectrum.", "lab_check": "Six measured peaks of crystalline β-Ga₂O₃, In₂O₃ and Mg(OH)₂ were compared with our nearest ones. On the scale that we had fixed beforehand, from the highest peaks of ZnO and MgO, r²SCAN's with a whole hole were 1.0 eV off on average, or 30% of the peaks' spacing, which misses our bar of 15%. That matched different peaks of MgO, so after seeing the spectra we set the scale here on ZnO alone. On it the miss is 0.5 eV (15%) with a whole hole in either functional, which is no fresh test. Half a hole does as well on the oxides, but gives no separate first peak in the hydroxide. The heights weren't checked, and we found no measured spectrum of a film like these or of a defect.", "series": "O K edges: oxygen vacancies in amorphous In–Ga–Zn oxide (In:Ga:Zn = 3:1:1)", "cell": {"name": "cell 2, site 160", "atoms_with_no_defect": "In42 Ga14 Zn14 O98", "side_Å": 12.91, "film's_density_g/cm³": 6.27}, "charge": "0", "metals_about_the_vacant_site_in_the_perfect_film": "In3", "atoms_within_4_Å_of_the_defect_or_described_below,_by_their_numbers_in_this_cell,_xyz_in_Å": "the vacant site: 0.00 0.00 0.00; In 31: -0.44 -1.73 -0.69; In 2: -0.81 0.46 1.67; In 14: 1.97 0.13 -0.37; O 137: 1.53 -1.81 -1.52; O 113: 0.59 -0.93 2.60; O 116: -1.99 2.02 0.61; O 90: 1.51 0.98 -2.37; O 111: -0.83 -1.12 -2.69; O 112: -2.25 -2.53 -0.01; O 145: 3.15 -0.11 1.42; O 100: 0.86 3.31 0.49; O 155: -3.05 0.28 -1.68; Ga 53: -1.75 0.40 -3.04; O 82: -2.16 -0.82 2.73; O 92: -0.51 1.90 3.22; In 11: 1.20 -0.85 -3.51; O 88: 3.24 2.07 -0.26", "O": "atom 113", "is": "the most changed O within 4 Å", "neighbours_(and_how_many_O_each_metal_has)": "In at 2.08 Å (6 O), In at 2.17 Å (5 O), In at 2.18 Å (4 O)", "from_the_defect_Å": 2.82, "in_the_perfect_film": "In at 2.06 Å (6 O), In at 2.15 Å (5 O), In at 2.19 Å (5 O)", "moved_from_there_Å": 0.08, "initial-state_shift_in_r²SCAN_eV": -0.21, "of_which_the_change_from_the_perfect_film_eV": 0.23, "absorption_in_the_perfect_film": {"cross-section_in_Mb_at_every_0.5_eV_from_528_eV": {"r²SCAN, whole hole": "0.00 0.00 0.00 0.01 0.03 0.13 0.36 0.76 1.06 1.05 0.77 0.49 0.36 0.35 0.40 0.42 0.43 0.50 0.57 0.64 0.76 0.84 0.80 0.69 0.58 0.48 0.43 0.46 0.49 0.47 0.42 0.38 0.36 0.37 0.39 0.36 0.35 0.35 0.35 0.37 0.37", "r²SCAN, half a hole": "0.00 0.00 0.01 0.03 0.08 0.19 0.38 0.67 1.05 1.26 1.05 0.67 0.47 0.46 0.47 0.44 0.47 0.54 0.59 0.69 0.86 0.99 0.97 0.85 0.69 0.58 0.57 0.60 0.60 0.56 0.51 0.47 0.46 0.46 0.43 0.41 0.39 0.39 0.43 0.43 0.41", "LAK, whole hole": "0.00 0.00 0.00 0.01 0.04 0.17 0.47 0.83 1.01 0.96 0.69 0.46 0.36 0.36 0.39 0.40 0.42 0.49 0.55 0.62 0.75 0.82 0.76 0.66 0.56 0.46 0.42 0.45 0.47 0.46 0.41 0.36 0.35 0.38 0.39 0.36 0.36 0.35 0.34 0.36 0.35"}, "peaks_in_eV_(and_Mb)": {"r²SCAN, whole hole": "532.2 (1.10), 538.5 (0.84), 542.0 (0.49)", "r²SCAN, half a hole": "532.5 (1.26), 538.6 (1.00)", "LAK, whole hole": "532.1 (1.02), 538.5 (0.82), 542.1 (0.47), 544.9 (0.39)"}, "edge_eV": {"r²SCAN, whole hole": 530.81, "r²SCAN, half a hole": 530.69, "LAK, whole hole": 530.67}, "mean_energy_eV": {"r²SCAN, whole hole": 538.33, "r²SCAN, half a hole": 538.39, "LAK, whole hole": 538.28}}, "absorption_with_the_defect": {"cross-section_in_Mb_at_every_0.5_eV_from_528_eV": {"r²SCAN, whole hole": "0.00 0.00 0.00 0.03 0.15 0.39 0.52 0.59 0.82 0.90 0.73 0.54 0.38 0.36 0.43 0.47 0.46 0.48 0.55 0.65 0.72 0.74 0.70 0.64 0.56 0.48 0.43 0.45 0.49 0.48 0.43 0.38 0.37 0.38 0.40 0.39 0.37 0.35 0.34 0.36 0.36", "r²SCAN, half a hole": "0.00 0.00 0.03 0.12 0.31 0.48 0.50 0.56 0.87 1.12 1.03 0.69 0.47 0.47 0.52 0.50 0.49 0.54 0.63 0.74 0.83 0.87 0.84 0.78 0.66 0.56 0.54 0.58 0.60 0.55 0.49 0.46 0.45 0.47 0.46 0.44 0.41 0.39 0.41 0.42 0.41", "LAK, whole hole": "0.00 0.00 0.00 0.04 0.21 0.45 0.51 0.59 0.83 0.87 0.69 0.50 0.37 0.37 0.41 0.43 0.43 0.46 0.53 0.65 0.72 0.72 0.67 0.62 0.54 0.46 0.41 0.44 0.49 0.47 0.40 0.36 0.37 0.39 0.41 0.40 0.38 0.35 0.34 0.35 0.34"}, "peaks_in_eV_(and_Mb)": {"r²SCAN, whole hole": "532.3 (0.91), 538.4 (0.74), 542.1 (0.50), 545.1 (0.40)", "r²SCAN, half a hole": "532.6 (1.13), 535.0 (0.52), 538.5 (0.87), 541.9 (0.60)", "LAK, whole hole": "532.3 (0.89), 538.2 (0.73), 542.1 (0.49), 545.0 (0.41)"}, "edge_eV": {"r²SCAN, whole hole": 530.22, "r²SCAN, half a hole": 529.86, "LAK, whole hole": 530.08}, "mean_energy_eV": {"r²SCAN, whole hole": 538.27, "r²SCAN, half a hole": 538.19, "LAK, whole hole": 538.23}}, "change_from_the_perfect_film_eV": {"edge": {"r²SCAN, whole hole": -0.6, "r²SCAN, half a hole": -0.83, "LAK, whole hole": -0.59}, "mean energy": {"r²SCAN, whole hole": -0.06, "r²SCAN, half a hole": -0.19, "LAK, whole hole": -0.05}}, "run_times": ["r²SCAN ground state, with core levels and field gradients, in VASP, 2 runs (167 to 168 atoms): 664 to 733 s each on 16 vCPUs (AMD EPYC).", "r²SCAN single point with a core hole, and its absorption at that density, in VASP, 2 runs (167 to 168 atoms): 1,959 to 2,473 s each on 16 vCPUs (AMD EPYC, Intel Xeon).", "r²SCAN single point with half a core hole, and its absorption at that density, in VASP, 2 runs (167 to 168 atoms): 1,924 to 2,747 s each on 16 vCPUs (AMD EPYC, Intel Xeon).", "LAK single point with a core hole, and its absorption at that density, in VASP, 2 runs (167 to 168 atoms): 2,233 to 2,961 s each on 16 vCPUs (AMD EPYC, Intel Xeon).", "LAK ground state, with core levels and field gradients, in VASP, 2 runs (167 to 168 atoms): 774 to 1,365 s each on 16 vCPUs (AMD EPYC, Intel Xeon)."]}